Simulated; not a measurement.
{"formula": "TaVFe", "space_group": "Imma", "property": "magnetic ground state among collinear orders", "method": {"name": "r²SCAN", "program": "dft", "known_error": "On metals of V to Ni other than oxides and halides in our tests, it told rightly whether a magnet has a net moment or is an antiferromagnet in 82 of 96, made strong magnets' net moments 14% too large on average, and gave moments to 13 of 22 that have no magnetic order. Its competing phases and elements may have used any of our builds. Put on one zero, their energies agreed within 0.13 meV per atom in nine of ten, but about one magnetic run in fifty ended in another state."}, "notes": ["The moments are spins alone, and a site's is that within a sphere whose radius is about 0.4 of its atom's shortest bond.", "The values with spin–orbit coupling rest on a further run, with no atom moved and the spins started along c. All the others leave it out.", "The polarisation is averaged over about 0.1 eV.", "Moments that are too large can reverse the polarisation's sign, as they do in iron.", "r²SCAN puts the magnetic metals Cr, Fe and Co too low in energy beside many of their compounds, so one that has been made can seem unstable, most of all where that element is among its competing phases.", "In our tests r²SCAN made most magnetic metals' net moments too large, a few by over half. A weak moment can be several times too large, and even a large one may not be real."], "caution": "Some of these results are doubtful; see the notes after them.", "structure": {"cell": {"a": 4.927, "b": 4.913, "c": 6.96}, "sites": [["Ta", "4e", 0, 0.25, 0.6256], ["V", "4c", 0.25, 0.25, 0.25], ["Fe", "4a", 0, 0, 0]], "relaxed_in": "r²SCAN", "starting_structure": "a calculated one from the Alexandria database"}, "values": {"magnetic_order": "ferrimagnetic", "kind_of_order_is_decided_in_this_method": true, "net_moment_μB_per_formula_unit": 1.52, "magnetisation_T": 0.42, "site_moments_μB": {"Ta": 0.05, "V": -0.35, "Fe": 2.0}, "spin_polarisation_at_fermi_level_percent": 34, "with_spin_orbit": {"sizes_of_spin_moments_μB": {"V": 0.35, "Fe": 1.99}, "net_spin_moment_μB_per_formula_unit": 1.49}, "without_it_on_the_same_k_points": {"sizes_of_spin_moments_μB": {"V": 0.35, "Fe": 2.0}, "net_spin_moment_μB_per_formula_unit": 1.5}, "list_of_orders": [{"order": "parallel spins on Fe with V opposed", "energy_meV_per_magnetic_atom": 0}, {"order": "spins opposed in none of the Fe–Fe pairs at 2.46 Å, 1/4 at 4.26 Å and 1/4 at 4.92 Å", "energy_meV_per_magnetic_atom": 10.0}, {"order": "spins opposed in none of the Fe–Fe pairs at 2.46 Å, half at 4.26 Å and half at 4.92 Å", "energy_meV_per_magnetic_atom": 16.2}, {"order": "spins opposed in none of the Fe–Fe pairs at 2.46 Å, all at 4.26 Å and 2/3 at 4.92 Å", "energy_meV_per_magnetic_atom": 52}, {"order": "spins opposed in all of the Fe–Fe pairs at 2.46 Å, none at 4.26 Å and 2/3 at 4.92 Å", "energy_meV_per_magnetic_atom": 175}]}, "ground_state": {"method": "r²SCAN", "program": "dft", "energy_above_hull_meV_per_atom": 20}, "notes_on_the_results": {"notes": ["By their coarse meshes of k-points, the list's energies can be several meV off.", "This is the lowest state found from 17 collinear starts. The list's distances and energies, per Fe, are from rougher runs with fewer k-points, on the structure relaxed from parallel spins. With the two compared states relaxed and with the full k-points, the best other state of short period whose large spins aren't parallel (spins opposed in none of the pairs at 2.46 Å, half at 4.26 Å and half at 4.92 Å) lies 13.4 meV per Fe higher. An order that turns over less often, as with two layers up and two down, or unevenly, as with one spin in four, lies closer to parallel spins, at +6.7 meV per Fe with the full k-points, but isn't counted as the best other state. The list leaves out further states, from +99 up."]}}